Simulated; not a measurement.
{"material": "amorphous SiO₂/largely crystalline HfO₂ with an oxide layer of 75% Mg and 25% Li", "family": "dipole layers between amorphous silica and largely crystalline hafnia", "design": {"dopant": "Mg", "codopant": "Li", "share": 25}, "added_cations_1e14_per_cm2": {"Li": 1.81, "Mg": 5.44}, "method": "Learned potentials made this structure. NEP89 quenched the two films, and PET-MAD relaxed them, and then, with every mass set to 25 u, melted the middle of the stack at 5000 K, held it at 3200 K for 4.5 ps, cooled it to 1400 K in 9 ps and then to 100 K, and relaxed it. r²SCAN at 500 eV (PAW, Γ point, dipole correction) then relaxed it for up to 12 steps, towards 0.12 eV/Å. Atoms tagged 0 stayed where the potentials put them, and those tagged 2 moved as one body. The undoped stacks' and crystalline oxides' values were calculated beforehand in the DFT code, with the same PAW files. A threshold shift is the vacuum step of a blank, which is the same stack with a layer of HfO₂, less this stack's.", "check_against_measurements": "This method missed its check: for six elements, differences between mean shifts were 0.32 V off, where 0.25 was allowed and predicting no change gives 0.44. That supports a large change's direction, and not its size. The other quantities are unchecked. No measured shift was compared for Li.", "limits": "There is no silicon channel, gate metal or fixed charge, and the layer was put at the interface by hand. The potentials have no explicit long-range electrostatics. PET-MAD's energies favour large dipoles more than r²SCAN's do, so it probably exaggerates differences between layers. The slab's free faces can set its gap. The melt's height is fixed by an assumed volume for each oxide, which the added thickness mostly repeats.", "note": "This is one small glass. Its step scatters from glass to glass by 0.6 to 1.2 V, depending on the layer, so only the mean of many is a prediction. A state's shares are as the DFT code divides it among the atoms, and another division would give other shares.", "zero_of_the_shifts": "The blank only adds HfO₂ to HfO₂, which should shift nothing, yet its vacuum step lies 0.26 ± 0.05 V from that of the stack with no layer, for an unknown cause. So the zero of these shifts is unsure by about that much, and those from the blank were mostly more negative than the measured ones.", "threshold_shift_of_all_cells_V": {"mean": -0.521, "standard_error": 0.086, "cells": 126, "mean_from_the_stack_with_no_layer": -0.262}, "r2SCAN": {"vacuum_step_hafnia_less_silica_eV": 0.147, "slab_gap_eV": 3.862, "highest_filled_state_shares": {"Si": 0.0, "O": 0.95, "Hf": 0.05, "Li": 0.0, "Mg": 0.0}, "lowest_empty_state_shares": {"Si": 0.18, "O": 0.66, "Hf": 0.01, "Li": 0.03, "Mg": 0.12}, "threshold_shift_V": -1.551, "largest_force_left_eV_per_angstrom": 0.056, "dopants": {"Li": {"effective_coordination_number": 2.41, "oxygen_bond_angstrom": 2.03, "share_of_its_oxygens_on_Si": 1.0, "share_of_its_oxygens_on_Hf": 0.0}, "Mg": {"effective_coordination_number": 3.65, "oxygen_bond_angstrom": 1.978, "share_of_its_oxygens_on_Si": 0.63, "share_of_its_oxygens_on_Hf": 0.47}}, "Si_O_Si_bridges": 42, "oxygens_on_one_Si": 12, "O_O_bonds": 0}, "structure_from_the_learned_potentials": {"cell_angstrom": [10.5, 10.5, 28.0], "elements": "Si O Si O O Si Si O Si O O O O Si O Si O O O O Si O Si O O Si Si Si O O O O Si O O Si O O O Si O O O Si O Si O O O O O O O Si Si O O O O O O O Si Si Si O Si O O Si O O O Hf O O O Hf Hf O Hf O O O O O O O O O O Hf O O O Hf O O O Hf O O O O O Hf O O O Hf O Hf O Hf Hf O Hf O O O O O Hf Hf O Hf Hf O O O Hf O Hf Hf O O Hf O O O Hf O Hf Hf Li Mg O Mg Mg Mg O Mg Li O O O O O Mg", "tags": "000011000110111111111010000111101010110101001101010011001110000000001100122111212212122122211111112122112221221221221211122211112212211221222111111111111111111", "positions_angstrom": [[4.75, 7.036, 8.775], [2.42, 5.132, 6.029], [0.911, 1.338, 6.294], [9.968, 1.146, 5.525], [8.623, 0.965, 12.309], [7.268, 5.577, 9.452], [4.015, 5.354, 6.407], [6.361, 6.863, 8.985], [9.177, 10.267, 5.958], [10.069, 8.151, 9.733], [7.048, 0.606, 14.543], [8.077, 5.046, 8.128], [3.834, 6.92, 14.936], [4.542, 0.749, 11.471], [6.442, 4.413, 10.144], [0.724, 8.451, 12.72], [2.237, 4.158, 10.867], [9.995, 7.412, 12.254], [4.659, 1.138, 9.848], [2.11, 8.797, 9.551], [1.365, 4.629, 9.528], [4.184, 5.686, 8.016], [3.087, 8.482, 10.824], [8.884, 2.545, 8.24], [4.571, 6.675, 5.619], [6.017, 2.934, 6.382], [1.333, 4.062, 6.623], [7.175, 1.346, 13.162], [2.092, 7.953, 11.983], [8.07, 5.547, 13.216], [3.93, 9.732, 11.395], [9.097, 10.41, 7.598], [0.772, 3.744, 11.709], [2.568, 8.235, 5.638], [3.816, 1.812, 12.379], [8.727, 3.839, 7.267], [7.925, 8.509, 11.433], [7.196, 1.15, 9.659], [7.56, 3.459, 6.177], [9.099, 7.547, 10.861], [10.188, 4.301, 6.629], [6.986, 2.954, 13.028], [1.618, 2.688, 5.788], [0.97, 7.788, 8.991], [1.342, 6.227, 9.234], [10.155, 0.843, 11.65], [4.386, 8.223, 7.715], [0.598, 2.11, 11.918], [6.209, 0.022, 7.634], [9.791, 0.714, 10.053], [0.701, 8.116, 7.456], [10.209, 9.089, 5.438], [10.472, 4.113, 10.263], [4.341, 5.371, 15.038], [6.171, 10.5, 6.004], [0.667, 1.459, 7.894], [8.455, 6.169, 10.399], [5.672, 4.968, 14.18], [4.094, 7.325, 10.237], [5.818, 1.536, 5.542], [7.659, 10.104, 5.428], [1.819, 3.884, 8.144], [4.148, 8.184, 6.092], [5.887, 1.155, 8.744], [1.2, 8.951, 6.152], [4.926, 4.071, 5.989], [9.696, 1.158, 8.484], [5.078, 9.391, 5.503], [0.447, 4.449, 13.067], [7.168, 4.384, 13.879], [1.77, 10.483, 6.164], [5.759, 2.565, 7.953], [6.857, 7.627, 18.864], [4.452, 2.416, 22.148], [0.452, 9.42, 20.559], [7.105, 5.87, 17.02], [4.396, 0.549, 18.598], [5.577, 9.37, 18.408], [7.118, 7.666, 21.045], [8.148, 3.979, 15.104], [4.455, 5.914, 22.147], [3.309, 0.666, 22.57], [4.496, 9.465, 16.489], [5.751, 7.664, 22.517], [1.584, 7.695, 18.924], [0.454, 5.918, 20.559], [5.703, 9.418, 20.561], [9.633, 7.724, 18.318], [0.499, 4.166, 22.514], [8.228, 2.416, 20.756], [8.231, 5.916, 20.754], [2.978, 4.07, 17.275], [6.9, 4.142, 18.892], [1.976, 5.957, 16.968], [2.324, 0.78, 15.113], [5.634, 5.831, 18.451], [7.518, 8.023, 14.984], [1.656, 0.641, 18.79], [8.559, 4.166, 22.567], [0.392, 6.022, 18.306], [5.7, 2.417, 20.561], [3.31, 7.667, 22.569], [1.7, 2.485, 17.03], [9.675, 4.304, 18.526], [0.449, 2.415, 20.556], [9.704, 2.415, 22.144], [3.308, 4.167, 22.572], [4.384, 7.553, 18.265], [5.75, 4.165, 22.517], [9.707, 9.415, 22.148], [9.616, 0.667, 18.845], [9.703, 5.915, 22.144], [0.502, 0.667, 22.516], [8.191, 4.055, 17.168], [1.867, 4.166, 21.043], [2.98, 9.417, 20.757], [2.959, 0.728, 17.067], [5.703, 5.916, 20.56], [9.628, 5.959, 16.389], [4.196, 2.366, 16.835], [1.634, 4.216, 18.898], [8.561, 0.668, 22.572], [4.454, 9.416, 22.146], [7.117, 0.666, 21.046], [7.128, 9.462, 17.067], [0.359, 9.42, 18.417], [8.185, 7.538, 16.87], [4.353, 4.112, 18.773], [2.978, 2.417, 20.758], [2.981, 5.915, 20.757], [5.504, 2.342, 18.449], [5.75, 0.668, 22.518], [1.867, 0.665, 21.042], [3.133, 7.69, 16.724], [4.623, 5.332, 16.662], [8.229, 9.416, 20.763], [1.869, 7.666, 21.043], [6.889, 0.637, 18.938], [8.56, 7.663, 22.571], [0.501, 7.667, 22.515], [7.116, 4.166, 21.043], [6.97, 2.36, 17.066], [8.308, 0.722, 17.352], [0.285, 2.465, 18.452], [7.628, 2.948, 10.022], [6.216, 9.509, 15.323], [1.863, 9.289, 16.901], [0.811, 10.004, 15.349], [7.591, 10.3, 10.898], [3.078, 2.298, 14.149], [9.772, 9.883, 16.625], [7.99, 7.46, 13.264], [4.66, 3.884, 10.437], [9.468, 2.366, 16.898], [3.244, 4.163, 14.924], [0.758, 8.452, 14.278], [0.331, 9.976, 12.153], [6.119, 0.565, 12.077], [9.753, 5.126, 14.472]]}, "structure_after_r2SCAN": {"cell_angstrom": [10.5, 10.5, 28.0], "elements": "Si O Si O O Si Si O Si O O O O Si O Si O O O O Si O Si O O Si Si Si O O O O Si O O Si O O O Si O O O Si O Si O O O O O O O Si Si O O O O O O O Si Si Si O Si O O Si O O O Hf O O O Hf Hf O Hf O O O O O O O O O O Hf O O O Hf O O O Hf O O O O O Hf O O O Hf O Hf O Hf Hf O Hf O O O O O Hf Hf O Hf Hf O O O Hf O Hf Hf O O Hf O O O Hf O Hf Hf Li Mg O Mg Mg Mg O Mg Li O O O O O Mg", "tags": "000011000110111111111010000111101010110101001101010011001110000000001100122111212212122122211111112122112221221221221211122211112212211221222111111111111111111", "positions_angstrom": [[4.75, 7.036, 8.775], [2.42, 5.132, 6.029], [0.911, 1.338, 6.294], [9.968, 1.146, 5.525], [8.728, 0.813, 12.242], [7.229, 5.537, 9.449], [4.015, 5.354, 6.407], [6.361, 6.863, 8.985], [9.177, 10.267, 5.958], [10.035, 8.119, 9.659], [7.192, 0.372, 14.429], [8.077, 5.046, 8.128], [4.16, 6.759, 14.854], [4.624, 0.698, 11.43], [6.376, 4.416, 10.186], [0.765, 8.313, 12.645], [2.403, 4.079, 10.796], [10.063, 7.284, 12.131], [4.66, 1.002, 9.8], [2.094, 8.815, 9.555], [1.455, 4.633, 9.538], [4.184, 5.686, 8.016], [3.09, 8.488, 10.814], [8.884, 2.545, 8.24], [4.571, 6.675, 5.619], [6.017, 2.934, 6.382], [1.333, 4.062, 6.623], [7.289, 1.153, 13.081], [2.138, 7.827, 11.924], [8.42, 5.272, 13.09], [3.86, 9.754, 11.451], [9.097, 10.41, 7.598], [0.984, 3.6, 11.671], [2.568, 8.235, 5.638], [4.045, 1.919, 12.262], [8.727, 3.839, 7.267], [7.962, 8.429, 11.41], [7.2, 1.171, 9.662], [7.56, 3.459, 6.177], [9.11, 7.475, 10.794], [10.188, 4.301, 6.629], [7.144, 2.771, 12.928], [1.618, 2.688, 5.788], [0.97, 7.788, 8.991], [1.388, 6.234, 9.251], [10.248, 0.717, 11.588], [4.386, 8.223, 7.715], [0.725, 1.969, 11.793], [6.209, 0.022, 7.634], [9.805, 0.61, 10.01], [0.701, 8.116, 7.456], [10.209, 9.089, 5.438], [10.604, 4.097, 10.323], [4.714, 5.244, 14.953], [6.171, 10.5, 6.004], [0.667, 1.459, 7.894], [8.447, 6.097, 10.378], [6.05, 4.868, 14.092], [4.126, 7.373, 10.227], [5.818, 1.536, 5.542], [7.659, 10.104, 5.428], [1.819, 3.884, 8.144], [4.148, 8.184, 6.092], [5.887, 1.155, 8.744], [1.2, 8.951, 6.152], [4.926, 4.071, 5.989], [9.696, 1.158, 8.484], [5.078, 9.391, 5.503], [0.817, 4.243, 13.08], [7.492, 4.164, 13.802], [1.77, 10.483, 6.164], [5.759, 2.565, 7.953], [7.491, 7.336, 18.68], [5.087, 2.118, 21.994], [1.086, 9.122, 20.406], [7.568, 5.556, 16.86], [4.978, 0.292, 18.474], [6.151, 9.109, 18.304], [7.753, 7.368, 20.891], [8.501, 3.69, 14.97], [5.089, 5.617, 21.993], [3.944, 0.369, 22.416], [4.992, 9.169, 16.456], [6.386, 7.367, 22.364], [2.223, 7.402, 18.718], [1.089, 5.62, 20.406], [6.337, 9.121, 20.407], [10.227, 7.445, 18.135], [1.134, 3.868, 22.36], [8.863, 2.118, 20.602], [8.865, 5.619, 20.6], [3.516, 3.774, 17.144], [7.492, 3.858, 18.747], [2.433, 5.63, 16.844], [2.905, 0.466, 14.961], [6.172, 5.542, 18.323], [7.89, 7.701, 14.941], [2.258, 0.346, 18.628], [9.193, 3.868, 22.414], [0.914, 5.709, 18.183], [6.334, 2.12, 20.407], [3.945, 7.369, 22.415], [2.252, 2.187, 16.847], [10.246, 3.998, 18.419], [1.084, 2.117, 20.403], [10.338, 2.117, 21.99], [3.942, 3.869, 22.418], [4.981, 7.295, 18.257], [6.384, 3.867, 22.363], [10.341, 9.117, 21.994], [10.205, 0.396, 18.739], [10.338, 5.617, 21.991], [1.137, 0.369, 22.363], [8.743, 3.781, 17.049], [2.502, 3.869, 20.89], [3.615, 9.119, 20.604], [3.553, 0.412, 16.928], [6.337, 5.618, 20.406], [10.06, 5.591, 16.308], [4.752, 2.086, 16.672], [2.221, 3.89, 18.758], [9.195, 0.37, 22.418], [5.089, 9.119, 21.992], [7.752, 0.368, 20.892], [7.676, 9.219, 16.938], [0.921, 9.155, 18.268], [8.651, 7.238, 16.805], [4.943, 3.824, 18.606], [3.612, 2.119, 20.605], [3.616, 5.617, 20.604], [6.081, 2.062, 18.306], [6.385, 0.37, 22.365], [2.501, 0.368, 20.888], [3.608, 7.379, 16.8], [5.026, 5.226, 16.573], [8.864, 9.119, 20.61], [2.503, 7.368, 20.889], [7.474, 0.356, 18.811], [9.194, 7.366, 22.417], [1.136, 7.37, 22.362], [7.751, 3.868, 20.889], [7.526, 2.065, 16.926], [8.88, 0.454, 17.254], [0.867, 2.173, 18.305], [7.492, 2.931, 10.358], [6.634, 9.212, 15.26], [2.384, 9.006, 16.744], [1.352, 9.747, 15.221], [7.689, 10.21, 10.766], [3.483, 2.134, 14.174], [10.339, 9.68, 16.515], [8.163, 7.173, 13.183], [4.576, 3.762, 10.974], [10.021, 2.104, 16.762], [3.692, 3.972, 14.861], [0.799, 8.266, 14.194], [0.421, 9.843, 12.064], [6.193, 0.432, 11.996], [10.074, 4.911, 14.386]]}, "run_times": ["melt and quench of 2 cells with the learned potential PET-MAD, 64 runs (159 atoms): 2,486 to 4,878 s each on 4 vCPUs (AMD EPYC, Intel Xeon).", "r²SCAN relaxation, 127 runs (159 atoms): 87 to 1,360 s each on 16 vCPUs (AMD EPYC, Intel Xeon).", "HSE06 single point, 4 runs (159 atoms): 569 to 758 s each on 16 vCPUs (Intel Xeon)."]}